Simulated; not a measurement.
{"property": "hyperfine couplings of a paramagnetic defect, as ESR and ENDOR would see them", "host": "wurtzite AlN", "formula": "AlN", "defect": "Si on a site of Al next to a vacancy of N", "symbol": "Si_Al–v_N", "charge": -1, "spin_S": "1/2", "method": "Every coupling is calculated by DFT, and not measured, in the plane-wave PAW program VASP 6.6.1 (a patched build), with the tensors as in Szász, Hornos, Marsman and Gali (Phys. Rev. B 88, 075202). Each is under its method's name: the screened hybrid HSE06; DD-PBE0, an unscreened hybrid with a share of 1/ε∞ = 0.236 of exact exchange (with ε∞ from r²SCAN in our DFT code); the meta-GGA r²SCAN; or the GGA PBEsol. With less exact exchange a trapped carrier tends to spread further. The cell has 160 sites, on r²SCAN's lattice from our DFT code, with the Γ point alone, a cutoff of 400 eV and the PAW files Al_GW, N and Si_GW. The starting structure and the spin came from an earlier search over sites, shapes and spins, in r²SCAN and HSE06 in our DFT code. HSE06 relaxed it at that spin, aiming at forces under 0.05 eV/Å. Each method was then made self-consistent at that one structure and spin, from HSE06's orbitals. To show the one k-point's error, which is probably smaller in the hybrids, PBEsol was also run on a 2×2×2 Monkhorst–Pack mesh. The contact term includes VASP's perturbative term for the core's polarisation at N, which VASP finds with a GGA's potential in every method. It leaves out the frozen core's polarisation at Al and Si. The calculation is scalar-relativistic, with no spin–orbit coupling, and so has no g shift and no orbital term. It has no vibrations either. Nuclear spins, moments and abundances are from EasySpin's table, after Stone (IAEA INDC(NDS)-0658 and 0650).", "lab_check": "For nuclei other than transition-metal guests' own, the method passed its check against 73 measured couplings of 45 centres: HSE06's median error in a coupling's size was 7%, with 65 within 30%. DD-PBE0's was 7%, r²SCAN's 10% and PBEsol's 19%. HSE06's median error in 16 measured quadrupole couplings' sizes was 8%, and 58 of 71 centres had the point group of their source's model. Signs weren't checked, and many of the measured values were read from abstracts or from others' tables. Another 8 measured centres have no finished calculation.", "known_error": "In tests in HSE06 on a few centres, the largest coupling of the atom with the most spin changed by up to 7% in a cell twice as large (5 centres, in SiC, AlN, Si₃N₄ and HfO₂), by up to 3% with a higher cutoff and finer grids (9 centres), and by under 1% when relaxed further (10). In the first two of those tests, weaker couplings changed by up to 11% and 6%. All of those were at the Γ point. For five more centres in smaller cells of InGaZnO₄, In₂O₃ and ZnO, three of them at a mean-value point, the higher cutoff and finer grids changed none by over 4%. In narrower gaps the spin reaches further, and the errors are larger: for Se⁺ in Si, in PBEsol, 512 sites on a mesh changed the nearest Si's coupling by about 20%, and a weaker one by over a factor of two. Each PAW file was tested on a few small radicals or free ions, against all-electron X2C in PySCF in the same functional, with the coupling's operator by our own code. Each isotope below has VASP's error in a for the worst test with s-like spin, and for the worst with pure p or d spin, whose a comes from polarisation alone, where there was such a test. Those errors are percentages of the all-electron HSE06 value, and a positive one lies on the side away from zero. With p or d spin, much of r²SCAN's and PBEsol's difference from HSE06 in a is this error in the core's treatment, so b and the atoms' spins compare the functionals more fairly. The field gradients weren't tested in that way. Quadrupole couplings of B, Zn, Ga, Ge and In may be somewhat off. Searching 61 defects again, with three times the random moves, found a lower state at 7 of their 183 stable charges (4%).", "definitions": "Couplings are for H = S·A·I, with the state's whole spin S, and include the sign of the isotope's magnetic moment. The isotropic part a is the contact term. The axial part b is half of the dipolar principal value of largest size, so an axial tensor has a + 2b along its axis and a − b across it. At g = 2, 28.0 MHz splits a line by 1 mT. Vzz is the electric field gradient's principal value of largest size, and η is |Vxx − Vyy|/|Vzz|. In the methods other than HSE06, b and Vzz are from the principal values whose axes lie nearest to HSE06's. An atom's spin is the net spin, in electrons, of all the space that is nearer to it than to any other atom, so a vacancy's is shared among its neighbours. The parts by angular momentum are those within its PAW sphere, which misses much of a diffuse orbital and can take in some of a neighbour's. Places are in Å from the defect's middle. They and the axes are in the Cartesian frame of the primitive cell below. A small v is a vacancy.", "notes": ["The quadrupole coupling of Al may be somewhat too small, through its PAW file."], "structure_in_HSE06": {"in_words": "One Si lies on a 4-fold site of Al, with 3 N at 1.83 to 1.87 Å. A 4-fold site of N is empty, 1.86 Å from the Si.", "atoms_as_element_x_y_z_spin": ["Si 0.04 -0.02 -0.93 0.08", "Al 1.23 -0.71 1.49 0.22", "Al 0.03 1.71 1.61 0.17", "Al -1.47 -0.88 1.61 0.17", "N 1.49 -0.86 -1.67 0.00", "N -0.03 1.71 -1.60 0.02", "N -1.50 -0.83 -1.60 0.02"]}, "spin_on_all_atoms_by_element": {"HSE06": {"Al": 0.64, "N": 0.28, "Si": 0.08}, "DD-PBE0": {"Al": 0.64, "N": 0.28, "Si": 0.08}, "r²SCAN": {"Al": 0.63, "N": 0.29, "Si": 0.08}, "PBEsol": {"Al": 0.62, "N": 0.3, "Si": 0.08}, "PBEsol on the mesh": {"Al": 0.62, "N": 0.3, "Si": 0.08}}, "isotopes": {"²⁹Si": {"I": "1/2", "γ/2π_MHz/T": -8.465, "natural_abundance_percent": 4.6832, "tests_on_radicals": {"with s-like spin": {"all_electron_a_in_HSE06_MHz": -416, "VASP's_error_percent": {"HSE06": 1, "r²SCAN": -5, "PBEsol": 2}}, "with pure p spin": {"all_electron_a_in_HSE06_MHz": -145, "VASP's_error_percent": {"HSE06": 3, "r²SCAN": -15, "PBEsol": 8}}, "VASP's_error_in_b_in_HSE06_percent": -1}}, "²⁷Al": {"I": "5/2", "γ/2π_MHz/T": 11.103, "Q_barn": 0.1466, "natural_abundance_percent": 100.0, "tests_on_radicals": {"with s-like spin": {"all_electron_a_in_HSE06_MHz": 640, "VASP's_error_percent": {"HSE06": -1, "r²SCAN": -5, "PBEsol": 0}}, "with pure p spin": {"all_electron_a_in_HSE06_MHz": -118, "VASP's_error_percent": {"HSE06": 4, "r²SCAN": 11, "PBEsol": -4}}, "VASP's_error_in_b_in_HSE06_percent": 0}}, "¹⁴N": {"I": "1", "γ/2π_MHz/T": 3.078, "Q_barn": 0.02044, "natural_abundance_percent": 99.632, "tests_on_radicals": {"with s-like spin": {"all_electron_a_in_HSE06_MHz": 127, "VASP's_error_percent": {"HSE06": 2, "r²SCAN": 13, "PBEsol": 5}}, "with pure p spin": {"all_electron_a_in_HSE06_MHz": 26.2, "VASP's_error_percent": {"HSE06": 6, "r²SCAN": 67, "PBEsol": 22}}, "VASP's_error_in_b_in_HSE06_percent": 3}}}, "about_the_shells": "No symmetry was imposed on the runs. The approximate point group has those of the crystal's operations that keep the nearby atoms within 0.07 Å (0.2 Å in a flexible network, if its bonds match), and the main spins and their couplings within 15%, in HSE06 or on a mesh if one was run. Spins and tensors are averaged over it, since the supercell and its k-point often have less symmetry than the defect. Where they split like nuclei by more than that, the group found is too low. A shell is the nuclei of one element that lie about as far from the defect's middle and whose principal values match within about 5% of the largest, by symmetry or by chance. Its values are their mean, and its place, neighbours and axis are those of one of them. Only the defect's own atoms, those with the most spin and the most strongly coupled are given, and none that lies nearly as close to the defect's image in the next cell. The values are for one frozen structure, whose spin can be gathered on fewer atoms than ESR finds. A real centre that hops or tunnels between like distortions shows their average, and one on another of the host's sites may differ.", "approximate_point_group": "Cs", "shells": [{"nucleus": "²⁹Si", "count": 1, "role": "the defect's own", "place_Å": "0.04 -0.02 -0.93", "from_the_nearest_atom_with_the_most_spin_Å": 2.78, "neighbours": "3 N at 1.83 to 1.87 Å", "spin_on_each_atom": {"HSE06": 0.077, "DD-PBE0": 0.077, "r²SCAN": 0.081, "PBEsol": 0.081, "PBEsol on the mesh": 0.08}, "spin_in_its_sphere_in_HSE06": {"s": -0.002, "p": 0.007, "d": 0.008}, "isotropic_a_MHz": {"HSE06": 19.2, "DD-PBE0": 20.7, "r²SCAN": 2.52, "PBEsol": 22.6, "PBEsol on the mesh": 21.6}, "axial_b_MHz": {"HSE06": -3.16, "DD-PBE0": -3.19, "r²SCAN": -3.15, "PBEsol": -3.8, "PBEsol on the mesh": -3.72}, "principal_values_in_HSE06_MHz": [24.8, 19.8, 12.8], "axis_of_b_in_HSE06": "0.50 0.87 0.00"}, {"nucleus": "²⁷Al", "count": 2, "place_Å": "0.03 1.71 1.61", "from_the_nearest_atom_with_the_most_spin_Å": 2.71, "neighbours": "3 N at 1.93 to 1.95 Å", "spin_on_each_atom": {"HSE06": 0.172, "DD-PBE0": 0.172, "r²SCAN": 0.163, "PBEsol": 0.167, "PBEsol on the mesh": 0.166}, "spin_in_its_sphere_in_HSE06": {"s": 0.034, "p": 0.039, "d": 0.005}, "isotropic_a_MHz": {"HSE06": 314, "DD-PBE0": 313, "r²SCAN": 293, "PBEsol": 296, "PBEsol on the mesh": 303}, "axial_b_MHz": {"HSE06": 18.8, "DD-PBE0": 18.7, "r²SCAN": 19.6, "PBEsol": 16.4, "PBEsol on the mesh": 16.1}, "principal_values_in_HSE06_MHz": [351, 300, 290], "axis_of_b_in_HSE06": "-0.47 0.83 0.29", "quadrupole_coupling_eQVzz/h_MHz": {"HSE06": 6.0, "DD-PBE0": 5.98, "r²SCAN": 5.83, "PBEsol": 5.55, "PBEsol on the mesh": 5.55}, "η_in_HSE06": 0.96}, {"nucleus": "²⁷Al", "count": 1, "role": "the one with the most spin in HSE06", "place_Å": "1.23 -0.71 1.49", "neighbours": "3 N at 2.00 to 2.01 Å", "spin_on_each_atom": {"HSE06": 0.216, "DD-PBE0": 0.215, "r²SCAN": 0.23, "PBEsol": 0.188, "PBEsol on the mesh": 0.186}, "spin_in_its_sphere_in_HSE06": {"s": 0.006, "p": 0.039, "d": 0.023}, "isotropic_a_MHz": {"HSE06": 48.7, "DD-PBE0": 48.1, "r²SCAN": 86.9, "PBEsol": 30.3, "PBEsol on the mesh": 32.2}, "axial_b_MHz": {"HSE06": 12.0, "DD-PBE0": 12.0, "r²SCAN": 11.9, "PBEsol": 11.5, "PBEsol on the mesh": 11.6}, "principal_values_in_HSE06_MHz": [72.8, 43.9, 29.5], "axis_of_b_in_HSE06": "0.50 0.87 0.00", "quadrupole_coupling_eQVzz/h_MHz": {"HSE06": 5.75, "DD-PBE0": 5.75, "r²SCAN": 5.54, "PBEsol": 5.42, "PBEsol on the mesh": 5.44}, "η_in_HSE06": 0.56}, {"nucleus": "²⁷Al", "count": 2, "place_Å": "1.51 4.52 1.52", "from_the_nearest_atom_with_the_most_spin_Å": 5.24, "neighbours": "4 N at 1.86 to 1.90 Å", "spin_on_each_atom": {"HSE06": 0.01, "DD-PBE0": 0.01, "r²SCAN": 0.01, "PBEsol": 0.011, "PBEsol on the mesh": 0.011}, "spin_in_its_sphere_in_HSE06": {"s": 0.003, "p": 0.004, "d": 0.001}, "isotropic_a_MHz": {"HSE06": 28.3, "DD-PBE0": 28.5, "r²SCAN": 29.9, "PBEsol": 32.3, "PBEsol on the mesh": 32.0}, "axial_b_MHz": {"HSE06": 1.71, "DD-PBE0": 1.72, "r²SCAN": 1.8, "PBEsol": 1.74, "PBEsol on the mesh": 1.69}, "principal_values_in_HSE06_MHz": [31.8, 26.7, 26.5], "axis_of_b_in_HSE06": "-0.21 0.83 0.52", "quadrupole_coupling_eQVzz/h_MHz": {"HSE06": -2.43, "DD-PBE0": -2.43, "r²SCAN": -2.37, "PBEsol": -2.3, "PBEsol on the mesh": -2.29}, "η_in_HSE06": 0.87}, {"nucleus": "¹⁴N", "count": 2, "place_Å": "1.52 2.75 0.94", "from_the_nearest_atom_with_the_most_spin_Å": 3.52, "neighbours": "4 Al at 1.86 to 1.93 Å", "spin_on_each_atom": {"HSE06": 0.056, "DD-PBE0": 0.056, "r²SCAN": 0.058, "PBEsol": 0.055, "PBEsol on the mesh": 0.055}, "spin_in_its_sphere_in_HSE06": {"s": 0.009, "p": 0.03}, "isotropic_a_MHz": {"HSE06": 26.3, "DD-PBE0": 26.2, "r²SCAN": 28.1, "PBEsol": 24.9, "PBEsol on the mesh": 25.3}, "core's_part_of_a_in_HSE06_MHz": -1.84, "axial_b_MHz": {"HSE06": 2.35, "DD-PBE0": 2.36, "r²SCAN": 2.47, "PBEsol": 2.25, "PBEsol on the mesh": 2.23}, "principal_values_in_HSE06_MHz": [31.0, 24.0, 23.9], "axis_of_b_in_HSE06": "0.36 0.93 -0.11", "quadrupole_coupling_eQVzz/h_MHz": {"HSE06": -0.23, "DD-PBE0": -0.23, "r²SCAN": -0.23, "PBEsol": -0.23, "PBEsol on the mesh": -0.22}, "η_in_HSE06": 0.77}, {"nucleus": "¹⁴N", "count": 2, "place_Å": "1.49 -2.61 0.92", "from_the_nearest_atom_with_the_most_spin_Å": 2.0, "neighbours": "4 Al at 1.88 to 2.00 Å", "spin_on_each_atom": {"HSE06": 0.035, "DD-PBE0": 0.035, "r²SCAN": 0.035, "PBEsol": 0.034, "PBEsol on the mesh": 0.033}, "spin_in_its_sphere_in_HSE06": {"s": 0.006, "p": 0.017}, "isotropic_a_MHz": {"HSE06": 18.1, "DD-PBE0": 18.1, "r²SCAN": 18.9, "PBEsol": 17.8, "PBEsol on the mesh": 18.4}, "core's_part_of_a_in_HSE06_MHz": -0.94, "axial_b_MHz": {"HSE06": 1.37, "DD-PBE0": 1.38, "r²SCAN": 1.43, "PBEsol": 1.31, "PBEsol on the mesh": 1.2}, "principal_values_in_HSE06_MHz": [20.9, 16.8, 16.7], "axis_of_b_in_HSE06": "-0.64 0.75 0.16", "quadrupole_coupling_eQVzz/h_MHz": {"HSE06": 0.51, "DD-PBE0": 0.51, "r²SCAN": 0.5, "PBEsol": 0.51, "PBEsol on the mesh": 0.5}, "η_in_HSE06": 0.85}, {"nucleus": "²⁷Al", "count": 2, "place_Å": "3.03 -3.52 1.51", "from_the_nearest_atom_with_the_most_spin_Å": 3.33, "neighbours": "4 N at 1.89 to 1.91 Å", "spin_on_each_atom": {"HSE06": 0.006, "DD-PBE0": 0.006, "r²SCAN": 0.006, "PBEsol": 0.007, "PBEsol on the mesh": 0.007}, "spin_in_its_sphere_in_HSE06": {"s": 0.002, "p": 0.002}, "isotropic_a_MHz": {"HSE06": 17.7, "DD-PBE0": 17.9, "r²SCAN": 18.3, "PBEsol": 20.5, "PBEsol on the mesh": 21.3}, "axial_b_MHz": {"HSE06": 1.11, "DD-PBE0": 1.11, "r²SCAN": 1.13, "PBEsol": 1.14, "PBEsol on the mesh": 1.16}, "principal_values_in_HSE06_MHz": [19.9, 16.7, 16.5], "axis_of_b_in_HSE06": "0.76 -0.40 0.51", "quadrupole_coupling_eQVzz/h_MHz": {"HSE06": -2.4, "DD-PBE0": -2.4, "r²SCAN": -2.33, "PBEsol": -2.25, "PBEsol on the mesh": -2.23}, "η_in_HSE06": 0.81}, {"nucleus": "¹⁴N", "count": 2, "place_Å": "-1.50 -0.83 -1.60", "from_the_nearest_atom_with_the_most_spin_Å": 4.13, "neighbours": "1 Si at 1.87 Å and 3 Al at 1.90 to 1.93 Å", "spin_on_each_atom": {"HSE06": 0.018, "DD-PBE0": 0.018, "r²SCAN": 0.023, "PBEsol": 0.018, "PBEsol on the mesh": 0.018}, "spin_in_its_sphere_in_HSE06": {"s": 0.003, "p": 0.009}, "isotropic_a_MHz": {"HSE06": 8.75, "DD-PBE0": 8.76, "r²SCAN": 11.1, "PBEsol": 8.57, "PBEsol on the mesh": 8.76}, "core's_part_of_a_in_HSE06_MHz": -0.56, "axial_b_MHz": {"HSE06": 0.79, "DD-PBE0": 0.79, "r²SCAN": 0.97, "PBEsol": 0.76, "PBEsol on the mesh": 0.75}, "principal_values_in_HSE06_MHz": [10.3, 7.99, 7.94], "axis_of_b_in_HSE06": "0.56 0.06 0.83", "quadrupole_coupling_eQVzz/h_MHz": {"HSE06": 1.0, "DD-PBE0": 1.0, "r²SCAN": 1.03, "PBEsol": 0.95, "PBEsol on the mesh": 0.96}, "η_in_HSE06": 0.15}], "agreement_between_methods": {"about": "Each is against HSE06. The overlap is 1 − Σ|s − s′|/Σ(|s| + |s′|) over all atoms, and is 1 where their spins are the same. The counts and the mean are over the shells above that have a principal value of 5 MHz or more in HSE06, and the mean is of the changes' sizes, in the principal value whose axis lies nearest to that of HSE06's largest. DD-PBE0 has nearly HSE06's share of exact exchange in this host, so their agreement is little test.", "DD-PBE0": {"overlap_of_the_atoms'_spins": 1.0, "shells_with_the_same_sign_of_a": "8 of 8", "same_strongest_shell": true, "mean_change_in_the_largest_principal_value_percent": 1}, "r²SCAN": {"overlap_of_the_atoms'_spins": 0.95, "shells_with_the_same_sign_of_a": "8 of 8", "same_strongest_shell": true, "mean_change_in_the_largest_principal_value_percent": 20}, "PBEsol": {"overlap_of_the_atoms'_spins": 0.95, "shells_with_the_same_sign_of_a": "8 of 8", "same_strongest_shell": true, "mean_change_in_the_largest_principal_value_percent": 10}}, "host_crystal": {"space_group": "P6_3mc", "primitive_cell_Å": ["3.1071 0.0000 0.0000", "-1.5536 2.6908 0.0000", "0.0000 0.0000 4.9789"], "supercell_matrix": [[-4, 0, 0], [1, -2, 2], [2, 5, 0]], "nearest_image_Å": 12.4}, "run_times": ["a rough start in PBEsol or PBEsol+U, an HSE06 relaxation, and the couplings in HSE06 and then in the three other methods, and in PBEsol on a mesh, in VASP (159 atoms): 2,649 s on 16 vCPUs (AMD EPYC)."]}